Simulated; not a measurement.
{"formula": "MoO3", "space_group": "R3c", "property": "spontaneous polarisation and its reversal", "method": {"name": "r²SCAN, by the Berry phase along a path from a relaxed non-polar structure, at 0 K", "program": "The DFT code, with our own scripts for that structure, the path, the branch and the barrier", "known_error": "In our tests on 22 ferroelectric phases, the polarisation at 0 K was typically 28% from the one measured at finite temperature and usually too high, by half or more in all five with barriers under 5 meV per atom. At worst it was 6.6 times the measured one in SrBi₂Ta₂O₉ and 3.5 times in Sn₂P₂S₆, or 1.9 and 2.3 times other published values, which we took up only after seeing those misses. No measurement tests the barrier or the field."}, "notes": ["The polarisation is the change from the reference, a non-polar structure halfway to the reversed crystal, on the one branch that the Berry phase follows over 9 points of a path from there to the crystal, which are interpolated and not relaxed. It is the charge that this route carries, and one that moves other atoms, or turns whole molecules, can give another size or the opposite sign.", "The reference was relaxed with its symmetry held, and is given with its own axes, origin and order of sites.", "The shifts of the crystal's sites run from the reference to the crystal, and are measured from the mean of the O atoms.", "The reference is the top of the path. Another route could be easier.", "The ideal field comes from the path's steepest slope of the energy against the polarisation, with the whole crystal turning over at once. Real crystals switch at far lower fields, by moving the walls between domains, if they don't break down first.", "The remaining notes are on the crystal's structure and ground state.", "The gap in r²SCAN is typically 20 to 30% too narrow, by our tests."], "caution": "Some of these results are doubtful; see the notes after them.", "structure": {"cell": {"a": 5.266, "c": 13.459}, "sites": [["Mo", "6a", 0, 0, 0], ["O", "18b", 0.0002, 0.4286, 0.2747]], "relaxed_in": "r²SCAN", "starting_structure": "a calculated one from the Alexandria database"}, "values": {"spontaneous_polarisation_μC_per_cm2": 101, "switching_barrier_upper_bound_meV_per_atom": 91.5, "polar_well_depth_upper_bound_meV_per_atom": 91.5, "ideal_switching_field_upper_bound_MV_per_cm": 17.8, "its_components_along_the_axes_μC_per_cm2": {"c": -100}, "quanta_between_branches_μC_per_cm2": {"c": 200}, "shifts_along_the_polarisation_Å": {"Mo": 0.33, "O": 0.0}, "reference_band_gap_eV": 0.68, "reference_energy_above_the_crystal_meV_per_atom": 91.5, "reference_structure": {"space_group": "R-3c", "cell": {"a": 5.181, "c": 13.133}, "sites": [["Mo", "6b", 0, 0, 0], ["O", "18e", 0.422, 0, 0.25]]}}, "ground_state": {"method": "r²SCAN", "program": "dft", "energy_above_hull_meV_per_atom": 14, "magnetic_order": "none"}, "notes_on_the_results": {"notes": ["The path has a gap at every point that was calculated.", "The search went on to far references, which take a large shear, or a shift of over 1.2 Å for some atom or 0.56 Å as a root mean square, but any that DFT was given couldn't be relaxed, or changed too far as it relaxed.", "The remaining notes are on the crystal's structure and ground state.", "The crystal's relaxation began in space group Cc with 8 atoms in the primitive cell, and ended within 0.03 Å of the higher symmetry of space group R3c.", "The crystal lies 14 meV per atom above another structure of this formula, one from the Materials Project in space group P2_1/c."]}, "run_times": {"this_property": ["r²SCAN relaxation, 3 runs (8 atoms): from 6 s (108 k-points, 8 steps) to 13 s (96 k-points, 19 steps) on 4 vCPUs (AMD EPYC), summing to 25 s.", "r²SCAN relaxation (8 atoms, 245 k-points, 7 steps): 11 s on 16 vCPUs (AMD EPYC).", "r²SCAN single point, 3 runs (8 atoms): from 6 s (7×7×7 k-mesh) to 9 s (1,152 k-points) on 4 vCPUs (AMD EPYC), summing to 22 s.", "r²SCAN single point with band energies, 2 runs (8 atoms, 6×6×6 k-mesh): 5 s (bands at 33 k-points) and 9 s (bands at 163 k-points) on 4 vCPUs (AMD EPYC).", "r²SCAN single point with Berry-phase polarisation, 9 runs (8 atoms, 9×9×9 k-mesh): 29 to 40 s each on 4 vCPUs (AMD EPYC), summing to 5.0 min.", "Together these used 27 vCPU-minutes."]}}